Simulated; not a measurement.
{"formula": "CsAuBrCl2", "space_group": "I4/mmm", "property": "refractive index and optical absorption", "method": {"name": "r²SCAN+rVV10 by independent particles, moved to HSE06's gap, without excitons, local fields, phonons or spin–orbit coupling", "program": "dft", "known_error": "In our tests on 54 crystals with direct gaps over 1.2 eV, it missed the refractive index measured below the gap by 3% on average, while Abbe numbers were about a quarter too high, and absorption near the edge was often only half the measured."}, "notes": ["If p, d or f levels of Au form a band edge, spin–orbit coupling mixes them, which can shrink the spread between polarisations.", "Coordinates of k are in the reciprocal axes of the conventional cell."], "caution": "The crystal's structure or ground state is in some doubt; see the notes after the results.", "values": {"refractive_index_at_long_wavelengths": 2.75, "electronic_permittivity": 7.84, "refractive_index_at_589_nm": 1.95, "refractive_index_at_589_nm_by_polarisation": {"across c": 1.85, "along c": 2.15}, "birefringence_at_long_wavelengths": 1.072, "birefringence_at_589_nm": 0.308, "abbe_number": null, "onset_of_direct_absorption_at_1_per_μm_eV": 1.13, "onset_above_band_gap_eV": 0.05, "onset_of_direct_absorption_at_10_per_μm_eV": 1.21, "direct_absorption_at_589_nm_per_μm": 45, "efficiency_of_an_ideal_solar_cell_0.5_μm_thick_by_direct_absorption_percent": 31.5}, "structure": {"cell": {"a": 7.409, "c": 11.186}, "sites": [["Cs", "4d", 0, 0.5, 0.25], ["Au", "2a", 0, 0, 0], ["Au", "2b", 0, 0, 0.5], ["Br", "4e", 0, 0, 0.2177], ["Cl", "8h", 0.2763, 0.2763, 0]], "relaxed_in": "r²SCAN+rVV10", "starting_structure": "a calculated one from the Open Quantum Materials Database"}, "ground_state": {"method": "r²SCAN+rVV10", "program": "dft", "energy_above_hull_meV_per_atom": 15, "magnetic_order": "none"}, "notes_on_the_results": {"notes": ["Every transition is moved up by 0.45 eV, which makes the least direct gap 1.13 eV, as in HSE06. The band gap in HSE06 is 1.08 eV, and without phonons nothing is absorbed between the two.", "The transition across r²SCAN+rVV10's least direct gap, at a point near k = (0.47, 0, 0), is allowed: its Kane energy 2|p|²/m is 2.95 eV, as a mean over polarisations (4.4 across c and 0.00 along c).", "Some polarisation reaches 1 per μm at 1.13 eV, and at 1.85 eV all of them do, a spread of 0.72 eV. By axis, it is first reached at 1.13 eV across c and 1.85 eV along c.", "Up to 8 eV, the mean ε₂, smoothed by 0.1 eV, has peaks of 9.2 at 1.4 eV, 9.8 at 2.0 eV, 1.1 at 3.9 eV and 3.5 at 5.9 eV.", "Light of 589 nm lies above the direct gap, so the index there is the real part of a complex one, which we haven't tested and which can change fast with the wavelength. The mean index doesn't rise from 656 nm to 486, where it is 2.90 and 1.54, so it has no Abbe number.", "The mean indices, the absorption, its onsets and the efficiency are from n and k averaged over the three principal polarisations, whose permittivities are the eigenvalues of the complex tensor. The electronic permittivity is the mean of those eigenvalues in the static limit, and so needn't be the mean index squared. At 589 nm the three polarisations have indices of 1.85, 1.85 and 2.15, and coefficients 4πk/λ of 66, 66 and 2.3 per μm. Where the polarisations differ much, a real film or powder can be far from their mean, depending on its grains' size and orientation. Strong transitions at lower photon energies push at least one polarisation's ε₁ near or below zero there. Local fields and those transitions' lifetimes would move and weaken that resonance, so the values at this wavelength are only rough.", "Sunlight (AM1.5G) offers 44.5 mA/cm² above the band gap of 1.08 eV, of which a film 500 nm thick on a mirror, with no reflection at its front, absorbs 43.3. With only the radiative loss of a perfect absorber with that gap, a film's efficiency would be 31.5%.", "The onsets share the error of HSE06's gap. In our one test on a compound with trivalent Cu, Ag or Au, the mixed-valent AgO, HSE06's gap was a few tenths of an eV narrower than the measured one. But that measurement is probably of its wider, direct gap, so the test may show no error. HSE06 often overstates other metals' gaps between d levels.", "The remaining notes are on the crystal's structure and ground state.", "In our tests on compounds of Rh, Ir, Pd, Pt or Au with oxygen or a halogen, so narrow a gap in r²SCAN+rVV10 was typically 45 to 65% narrower than HSE06's, which may itself be too wide."]}, "run_times": {"this_property": ["HSE06 single point with band energies (10 atoms, 75 k-points, bands at 3 k-points): 31 s on 16 vCPUs (Intel Xeon).", "r²SCAN+rVV10 single point with independent-particle optics (10 atoms, 5×5×5 k-mesh, 103 bands, k·p interpolation between the k-points): 51 s on 4 vCPUs (Intel Xeon).", "r²SCAN+rVV10 single point with independent-particle optics (10 atoms, 5×5×5 k-mesh, 1 k-point for the optics, 17 empty bands): 32 s on 4 vCPUs (Intel Xeon).", "Together these used 14 vCPU-minutes."]}}